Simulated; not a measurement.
{"material": "amorphous Ta₂O₅", "defect": "Be in place of Ta", "method": "These results are calculated by density functional theory, in the hybrid HSE06 unless a key names another functional. The film is modelled by 6 periodic cells, with no surface, which were chosen from 8 for a low energy and a wide gap. First the learned potential PET-MAD-S 1.6 quenched them from the melt at about 70 K/ps, with springs to keep hot anions from pairing. r²SCAN then aged each by keeping whichever of over 100 local disturbances lowered it, and r²SCAN+rVV10 relaxed it to zero stress. Plain r²SCAN then relaxed its atoms once more. Each site is a random Ta atom of a cell. The film only relaxes about the defect, and isn't melted or annealed with it, so an impurity that was there during growth may be bonded otherwise. Our plane-wave PAW DFT code relaxed each charge at fixed volume and spin, first in r²SCAN (500 eV) from distorted starts and from the neighbouring charges' structures, and then in HSE06 (450 eV) from the best of those, at Γ. Spin–orbit coupling and zero-point motion are left out. Charged cells have Kumagai and Oba's correction, and vertical levels that of Gake et al., both in our own code, with the film's dielectric constants from perturbation theory in r²SCAN, at Γ in one to three of its cells.", "known_error": "In our tests, mostly on vacancies, H and main-group guests in oxides and nitrides, a site's thermodynamic level in HSE06 moved by 0.05 eV in VASP at the same structures (root mean square), by 0.2 in a cell four times as large, and by 0.2 with 60% more starts, which moved a mean of six sites by 0.1. Most hardly moved, and a few by 1 eV or more. Those starts moved HSE06's vertical levels by 0.4 eV, and formation energies in both HSE06 and r²SCAN by 0.2, apart from two sites in Si₃N₄. Where we compared them, HSE06's gaps of such cells lay from about 1.5 eV under measured ones (SiO₂ and AlN) to about 1 over (Nb₂O₅), so whether a level near an edge is in a real film's gap isn't settled.", "check_against_measurements": "In HSE06, eleven vertical levels in amorphous oxides were 0.9 eV from measured absorption, photoemission and detrapping energies (root mean square), which misses our bar of 0.6, though an absorption also has the attraction that these leave out. The error in a change was 1.2 eV, against 2.1 for predicting none. HSE06's thermodynamic levels in two silicate glasses failed against redox potentials in melts: under 80% of pairs were in order, and changes were worse than predicting none. A melt compensates each charge and these cells don't, and the errors follow the defect's charge, by about 1 eV for each unit.", "definitions": "A level is the Fermi level at which two relaxed charges are equal in energy, whatever barrier lies between them. A vertical level keeps the atoms of its first charge, and has no attraction between electron and hole. Each method's edges are its own highest filled and lowest empty levels of the same cell with nothing added. They can be tail states, and they and the film's own traps can lie on the miscoordinated atoms that a fast quench leaves. U is the level at which a charge gains an electron less that at which it loses one. It is given only at sites where every carrier is on or beside the defect, and the spin on the Be changes in both steps with no bond between anions made or broken, so its mean needn't be the difference of the mean levels. A carrier counts as spread if under about half of it lies in a sphere of 15 atoms' volume. So small a cell can't hold a shallow, hydrogen-like state. A state with no unpaired electron is spin-restricted. Each method has its own state of each charge, which is the lowest that it found, except that one with a spread carrier has to be 0.7 eV lower to count, and one with a carrier trapped elsewhere 0.5 eV. Charges that weren't tried can be lower, as the film itself can trap further carriers. A bond is any contact within 0.45 Å of the covalent radii's sum that no third atom bridges at over 80°. Formation energies have the Fermi level at the method's own valence edge, and exchange atoms with hcp Be and bcc Ta. They leave out what the glass itself gained, where undoing the defect shows a gain. If the Be held all the change, its formal valence would be the charge plus 5. An atom's spin or share is that in its Voronoi cell.", "charges_tried": ["−1", "−2", "−3"], "site": "2 of 6", "place_angstrom": [11.29, 4.23, 10.46], "bonds_of_the_Ta_that_was_there_in_r2scan": "O at 1.88, O at 1.99, O at 2.01, O at 2.12, O at 2.20, O at 2.26, O at 2.29, O at 2.35 Å", "the_host_cells_atoms_by_number_of_bonds_in_r2scan": {"O": {"2": 39, "3": 36}, "Ta": {"5": 3, "6": 19, "7": 7, "8": 1}}, "structure_before_relaxing_made_from_the_r2scan_host": {"lattice_angstrom": [[10.972, 0.326, 0.178], [0.326, 10.692, 0.306], [0.178, 0.302, 11.403]], "positions_angstrom": {"O1": [9.12, 1.11, 5.41], "O2": [6.64, 9.66, 9.04], "O3": [6.94, 6.23, 7.43], "O4": [2.41, 11.3, 6.2], "O5": [-0.69, 6.85, 5.86], "O6": [0.71, 10.57, 8.87], "O7": [4.7, 2.61, 10.35], "O8": [5.0, 7.22, 8.99], "O9": [5.05, 10.96, 4.93], "O10": [4.13, 5.21, 5.41], "O11": [1.78, 2.2, 9.85], "O12": [7.24, 2.14, 0.61], "O13": [6.12, 8.64, 3.87], "O14": [2.3, 6.56, 7.61], "O15": [3.1, 6.68, 10.69], "O16": [1.21, -0.17, 0.06], "O17": [9.2, 5.9, 4.28], "O18": [11.85, 8.94, 10.78], "O19": [10.72, 2.73, 11.84], "O20": [6.11, 3.66, 3.48], "O21": [3.36, 7.73, 4.37], "O22": [10.75, 1.38, 3.61], "O23": [0.74, 7.41, 3.54], "O24": [1.09, 4.45, 0.43], "O25": [10.9, 8.22, 8.24], "O26": [6.83, 5.93, 4.72], "O27": [7.34, 10.65, 6.46], "O28": [9.76, 2.86, 9.66], "O29": [2.49, 4.42, 9.53], "O30": [5.36, 8.13, 11.57], "O31": [5.08, 6.54, 2.51], "O32": [4.83, 9.87, 7.11], "O33": [9.37, 0.71, 1.64], "O34": [8.5, 4.32, 6.14], "O35": [7.92, 8.31, 6.05], "O36": [9.06, 9.84, 4.25], "O37": [0.17, 4.16, 8.31], "O38": [1.68, 2.04, 1.8], "O39": [10.62, 2.53, 6.91], "O40": [9.73, 5.13, 11.0], "O41": [7.64, 4.14, 8.94], "O42": [5.32, 7.67, 6.09], "O43": [-1.21, 10.54, 10.7], "O44": [2.3, 7.06, 1.43], "O45": [9.37, 5.84, 7.84], "O46": [1.03, 5.11, 5.94], "O47": [9.27, 8.24, 10.52], "O48": [0.05, 4.51, 2.79], "O49": [8.17, 2.11, 7.61], "O50": [3.13, 0.96, 8.37], "O51": [4.05, 9.06, 2.14], "O52": [7.53, 6.54, 10.31], "O53": [1.52, 9.93, 2.88], "O54": [2.13, 5.14, 3.78], "O55": [3.35, 3.11, 3.4], "O56": [2.87, 3.1, 7.06], "O57": [10.34, 6.9, 1.13], "O58": [4.72, 1.64, 1.7], "O59": [1.23, 2.74, 4.7], "O60": [5.44, 5.37, 10.97], "O61": [3.26, 9.29, 9.56], "O62": [6.61, 10.23, 1.36], "O63": [3.38, 4.55, 1.39], "O64": [5.05, 10.72, 10.9], "O65": [4.38, 2.5, 5.35], "O66": [4.72, 4.62, 8.47], "O67": [7.19, 1.25, 9.94], "O68": [7.52, 7.62, 1.45], "O69": [7.94, 5.13, 1.75], "O70": [11.21, 10.17, 6.13], "O71": [0.66, 6.06, 9.71], "O72": [6.82, 1.14, 3.43], "O73": [8.72, 3.01, 3.49], "O74": [9.09, 10.19, 8.16], "O75": [5.35, 1.66, 7.69], "Ta76": [2.46, 8.34, 2.86], "Ta77": [4.45, 6.31, 12.17], "Ta78": [7.82, 4.61, 3.48], "Ta79": [5.12, 9.08, 9.89], "Ta80": [0.24, 5.82, 4.24], "Ta81": [0.33, 6.09, 7.58], "Ta82": [2.77, 3.79, 5.21], "Ta83": [5.98, 8.61, 1.94], "Ta84": [0.95, 6.64, -0.04], "Ta85": [8.39, 6.34, 6.15], "Ta86": [1.78, 3.88, 2.24], "Ta87": [0.42, 0.71, 1.55], "Ta88": [5.6, 1.16, 0.05], "Ta89": [8.83, 1.56, -0.27], "Ta90": [9.37, 9.85, 6.15], "Ta91": [8.78, 6.74, 11.74], "Ta92": [8.68, 1.03, 3.46], "Ta93": [0.26, 1.14, 5.36], "Ta94": [10.26, 9.46, 9.58], "Ta95": [5.11, 2.06, 3.51], "Ta96": [3.45, 2.87, 8.94], "Ta97": [7.32, 11.47, 8.37], "Ta98": [3.45, 6.04, 8.92], "Ta99": [6.5, 5.53, 9.11], "Ta100": [6.09, 9.38, 5.7], "Ta101": [3.84, 0.93, 6.44], "Ta102": [4.97, 6.63, 4.59], "Ta103": [2.15, 10.82, 9.91], "Ta104": [9.28, 3.69, 7.79], "Be105": [11.29, 4.23, 10.46]}}, "gap_in_hse06_ev": 4.84, "gap_in_r2scan_ev": 3.73, "levels": [{"charges": "−1/−2", "above_valence_edge_in_hse06_ev": 2.77, "below_conduction_edge_in_hse06_ev": 2.08, "above_valence_edge_in_r2scan_ev": 1.88, "notes_on_hse06": ["Here the spin changes on the atoms beside the Be, and hardly on the Be itself."]}, {"charges": "−2/−3", "above_valence_edge_in_hse06_ev": 1.34, "below_conduction_edge_in_hse06_ev": 3.5, "above_valence_edge_in_r2scan_ev": 0.58, "notes_on_hse06": ["Here the spin changes on the atoms beside the Be, and hardly on the Be itself."]}, {"charges": "−1/−3", "above_valence_edge_in_hse06_ev": 2.06, "below_conduction_edge_in_hse06_ev": 2.79, "above_valence_edge_in_r2scan_ev": 1.23}], "vertical_levels": [{"from_charge": "−2", "to_charge": "−3", "above_valence_edge_in_hse06_ev": 3.2, "below_conduction_edge_in_hse06_ev": 1.64}], "states_in_hse06": [{"charge": "−1", "unpaired_electrons": 0, "carriers": "on or beside the defect", "lowest_of_the_charges_tried_at_fermi_levels": "below 2.06 eV", "formation_energy_in_r2scan_ev": 8.2, "correction_included_in_hse06_ev": 0.34, "bonds_of_the_added_Be": "O at 1.54, O at 1.65, O at 1.71, O at 1.83 Å", "new_bonds_between_anions": ["O28–O37 at 1.43 Å"], "other_minima": [{"uncorrected_energy_over_this_in_hse06_ev": 0.96, "unpaired_electrons": 2}, {"uncorrected_energy_over_this_in_hse06_ev": 1.32, "unpaired_electrons": 0}], "unpaired_electrons_tried_in_either_method": [0, 2], "starts": {"HSE06": 3, "r²SCAN": 22}, "largest_force_ev_per_angstrom": 0.04, "relaxed_positions_of_atoms_that_moved_over_0.15_angstrom": {"O3": [7.36, 6.49, 7.7], "O4": [2.43, 11.36, 5.92], "O5": [-0.66, 6.97, 5.75], "O7": [4.86, 2.73, 10.26], "O11": [2.26, 1.94, 10.09], "O14": [2.44, 6.79, 7.53], "O15": [3.11, 6.55, 10.57], "O16": [1.03, -0.23, 0.05], "O17": [9.29, 5.73, 4.39], "O18": [11.9, 8.86, 10.59], "O19": [10.5, 2.73, 11.9], "O24": [0.99, 4.43, 0.3], "O25": [10.69, 8.49, 7.97], "O28": [9.66, 2.55, 9.58], "O29": [2.69, 4.36, 9.11], "O34": [8.31, 4.4, 6.28], "O36": [9.11, 9.87, 4.42], "O37": [-0.44, 3.34, 9.34], "O40": [9.61, 5.21, 11.32], "O41": [7.8, 4.29, 9.14], "O43": [-1.31, 10.41, 10.86], "O44": [2.29, 7.06, 1.27], "O45": [9.87, 5.62, 7.68], "O46": [1.16, 5.26, 5.93], "O49": [7.95, 2.22, 7.57], "O50": [2.93, 0.83, 8.14], "O52": [7.46, 6.69, 10.56], "O55": [3.27, 2.98, 3.38], "O56": [2.93, 2.96, 6.95], "O57": [10.47, 7.03, 1.08], "O59": [1.11, 2.88, 4.77], "O66": [5.03, 4.88, 8.3], "O68": [7.58, 7.74, 1.6], "O69": [7.91, 5.26, 1.96], "O71": [0.66, 6.14, 9.36], "O74": [9.08, 10.37, 8.25], "O75": [5.21, 1.63, 7.78], "Ta81": [0.49, 6.45, 7.46], "Ta84": [0.93, 6.46, -0.24], "Ta89": [8.73, 1.46, -0.12], "Ta90": [9.47, 9.83, 6.33], "Ta96": [3.5, 2.66, 8.9], "Ta98": [3.57, 6.0, 8.77], "Ta99": [6.62, 5.68, 9.22], "Be105": [10.79, 4.21, 11.24]}}, {"charge": "−2", "unpaired_electrons": 1, "carriers": "on or beside the defect", "formation_energy_in_r2scan_ev": 10.09, "correction_included_in_hse06_ev": 0.75, "bonds_of_the_added_Be": "O at 1.55, O at 1.56, O at 1.58 Å", "atoms_with_most_spin": [{"atom": "O40", "spin": 0.8, "from_the_added_atom_angstrom": 1.6, "bonds": "Be at 1.58, Ta at 2.11 Å"}, {"atom": "O57", "spin": 0.18, "from_the_added_atom_angstrom": 3.0, "bonds": "Ta at 1.91, Ta at 1.96 Å"}], "other_minima": [{"uncorrected_energy_over_this_in_hse06_ev": 0.15, "unpaired_electrons": 1}, {"uncorrected_energy_over_this_in_hse06_ev": 0.37, "unpaired_electrons": 1, "carriers": "some trapped elsewhere in the film"}], "unpaired_electrons_tried_in_either_method": [1], "starts": {"HSE06": 4, "r²SCAN": 13}, "largest_force_ev_per_angstrom": 0.046, "relaxed_positions_of_atoms_that_moved_over_0.15_angstrom": {"O4": [2.42, 11.28, 6.03], "O7": [4.93, 2.69, 10.3], "O11": [2.36, 1.94, 10.13], "O14": [2.4, 6.54, 7.42], "O19": [10.61, 2.8, 11.96], "O28": [9.52, 2.89, 9.68], "O29": [2.63, 4.27, 9.35], "O37": [0.17, 4.22, 8.12], "O40": [9.87, 5.31, 11.1], "O47": [9.22, 8.39, 10.56], "O50": [3.05, 0.87, 8.19], "O57": [10.35, 6.79, 1.0], "O60": [5.57, 5.32, 11.05], "O71": [1.14, 6.21, 9.49], "Ta84": [1.04, 6.53, -0.13], "Ta91": [8.7, 6.95, 11.73], "Ta96": [3.6, 2.73, 8.92], "Ta103": [2.29, 10.79, 9.98], "Ta104": [9.36, 3.78, 7.92], "Be105": [10.95, 4.27, 11.61]}}, {"charge": "−3", "unpaired_electrons": 0, "lowest_of_the_charges_tried_at_fermi_levels": "above 2.06 eV", "formation_energy_in_r2scan_ev": 10.67, "correction_included_in_hse06_ev": 1.35, "bonds_of_the_added_Be": "O at 1.52, O at 1.59, O at 1.59 Å", "other_minima": [{"uncorrected_energy_over_this_in_hse06_ev": 0.1, "unpaired_electrons": 0}], "unpaired_electrons_tried_in_either_method": [0], "starts": {"HSE06": 3, "r²SCAN": 9}, "largest_force_ev_per_angstrom": 0.033, "relaxed_positions_of_atoms_that_moved_over_0.15_angstrom": {"O4": [2.41, 11.29, 6.02], "O7": [4.92, 2.65, 10.3], "O11": [2.35, 1.89, 10.14], "O14": [2.41, 6.52, 7.46], "O19": [10.59, 2.8, 11.94], "O28": [9.55, 2.73, 9.59], "O29": [2.6, 4.24, 9.38], "O37": [0.15, 4.22, 8.13], "O40": [9.7, 5.22, 11.12], "O45": [9.34, 5.98, 7.92], "O49": [8.05, 2.21, 7.58], "O50": [3.02, 0.85, 8.19], "O60": [5.56, 5.31, 11.08], "O71": [1.08, 6.21, 9.51], "Ta96": [3.58, 2.7, 8.94], "Ta98": [3.31, 5.94, 8.94], "Ta104": [9.35, 3.8, 7.95], "Be105": [10.84, 4.34, 11.61]}}]}